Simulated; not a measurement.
{"formula": "LaY4Sb5", "space_group": "Immm", "property": "Mössbauer parameters", "of": {"nucleus": "121Sb"}, "method": {"name": "r²SCAN+rVV10", "program": "dft", "known_error": "In our tests its isomer shifts missed 16 measured ones by 0.5 mm/s on average, and its quadrupole couplings missed 83 measured ones of various elements, three of them Sb's, by 10% in the median."}, "notes": ["The parameters are for atoms at rest. Velocities are for the γ ray of 37.13 keV. The coupling is eQVzz, for the ground level's tabulated quadrupole moment Q of −543 mb (Stone, IAEA, INDC(NDS)-0833, 2021). A site's number counts its element's sites in the structure's order.", "The isomer shift is against InSb, from the density at the nucleus by a straight line that is fitted to the measured shifts of 16 sites. In our tests that line put InSb itself at +0.47 mm/s, and not at zero. How well it ranks similar crystals hasn't been tested.", "Spin–orbit coupling is left out, which can move the gradients at and beside Sb. In our tests it moved some heavy elements' by next to nothing, and Bi's in Bi₂Se₃ by over half."], "caution": "Some of these results are doubtful; see the notes after them.", "values": {"sites": {"Sb1": {"isomer_shift_mm_per_s": 1.28, "quadrupole_coupling_mm_per_s": 2.76, "Vzz_1e21_V_per_m2": -6.3, "asymmetry": 0.04, "Vzz_axis": "along b (towards a neighbouring La)"}, "Sb2": {"isomer_shift_mm_per_s": 1.31, "quadrupole_coupling_mm_per_s": -1.25, "Vzz_1e21_V_per_m2": 2.86, "asymmetry": 0.09, "Vzz_axis": "along b (towards a neighbouring Y)"}, "Sb3": {"isomer_shift_mm_per_s": 1.47, "quadrupole_coupling_mm_per_s": -0.59, "Vzz_1e21_V_per_m2": 1.34, "asymmetry": 0.11, "Vzz_axis": "along b (towards a neighbouring Y)"}}, "mean_isomer_shift_mm_per_s": 1.37}, "structure": {"cell": {"a": 4.42, "b": 6.263, "c": 22.107}, "sites": [["La", "2a", 0, 0, 0], ["Y", "4i", 0, 0, 0.2026], ["Y", "4i", 0, 0, 0.3993], ["Sb", "2d", 0.5, 0, 0.5], ["Sb", "4j", 0.5, 0, 0.1051], ["Sb", "4j", 0.5, 0, 0.3007]], "relaxed_in": "r²SCAN+rVV10", "starting_structure": "a calculated one from the Alexandria database"}, "ground_state": {"method": "r²SCAN+rVV10", "program": "dft", "energy_above_hull_meV_per_atom": 13, "magnetic_order": "none"}, "notes_on_the_results": {"notes": ["At Sb3, a coarser mesh of k-points changes the quadrupole coupling by 0.06 mm/s.", "By Löwdin's projections, Sb1's valence shell holds 1.53 s and 3.97 p electrons, of which the p orbital along the axis of Vzz holds 1.30 electrons, and the two across it 1.33 each on average; Sb2's valence shell holds 1.53 s and 3.97 p electrons, of which the p orbital along the axis of Vzz holds 1.33 electrons, and the two across it 1.32 each on average; Sb3's valence shell holds 1.54 s and 4.03 p electrons, of which the p orbital along the axis of Vzz holds 1.34 electrons, and the two across it 1.34 each on average. These counts move charge from anions to cations, so they compare only between sites with like neighbours, and to about 0.03 electron. In our tests an imbalance of under 0.2 electron followed the gradient poorly. In a few test crystals an s electron was worth about −19 mm/s of shift, and a p electron +1."]}, "run_times": {"this_property": ["r²SCAN+rVV10 single point with electric field gradients, 2 runs (10 atoms): 17 s (560 k-points) and 29 s (1,280 k-points) on 16 vCPUs (AMD EPYC).", "r²SCAN+rVV10 single point (10 atoms, 336 k-points): 17 s on 16 vCPUs (AMD EPYC).", "Together these used 17 vCPU-minutes."]}}